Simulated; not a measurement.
{"formula": "Cs2Sn3Se7", "space_group": "C2/c", "property": "Mössbauer parameters", "of": {"nucleus": "119Sn"}, "method": {"name": "r²SCAN+rVV10", "program": "dft", "known_error": "In our tests its isomer shifts missed 27 measured ones by 0.12 mm/s on average, and its splittings were typically a quarter off, and too large for tin(II)."}, "notes": ["The parameters are for atoms at rest. Velocities are for the γ ray of 23.87 keV. The splitting has the sign of eQVzz, for the excited level's tabulated quadrupole moment Q of −132 mb (Stone, IAEA, INDC(NDS)-0833, 2021). A site's number counts its element's sites in the structure's order.", "The isomer shift is against CaSnO₃ or SnO₂, from the density at the nucleus by a straight line that is fitted to the measured shifts of 27 sites. How well it ranks similar crystals hasn't been tested.", "Spin–orbit coupling is left out, which can move the gradients at and beside Sn. In our tests it moved some heavy elements' by next to nothing, and Bi's in Bi₂Se₃ by over half.", "The remaining notes are on the crystal's structure and ground state.", "The gap in r²SCAN+rVV10 is typically 20 to 30% too narrow, by our tests."], "structure": {"cell": {"a": 23.399, "b": 13.546, "c": 14.493, "beta": 110.85}, "sites": [["Cs", "8f", 0.0985, 0.0866, 0.448], ["Cs", "8f", 0.1635, 0.3824, 0.9314], ["Sn", "8f", 0.0733, 0.1463, 0.7376], ["Sn", "8f", 0.1918, 0.0465, 0.2465], ["Sn", "8f", 0.2283, 0.2237, 0.7288], ["Se", "8f", 0.0424, 0.175, 0.8871], ["Se", "8f", 0.0734, 0.0308, 0.1697], ["Se", "8f", 0.1156, 0.2833, 0.6566], ["Se", "8f", 0.1917, 0.1101, 0.8633], ["Se", "8f", 0.194, 0.1946, 0.1227], ["Se", "8f", 0.2441, 0.1554, 0.396], ["Se", "8f", 0.2473, 0.06, 0.6558]], "relaxed_in": "r²SCAN+rVV10", "starting_structure": "a calculated one from the Open Quantum Materials Database"}, "values": {"sites": {"Sn1": {"isomer_shift_mm_per_s": 1.43, "quadrupole_splitting_mm_per_s": 0.41, "Vzz_1e21_V_per_m2": -4.64, "asymmetry": 0.68, "Vzz_axis": "at 14° to its shortest bond (to Se)"}, "Sn2": {"isomer_shift_mm_per_s": 1.43, "quadrupole_splitting_mm_per_s": 0.46, "Vzz_1e21_V_per_m2": -5.48, "asymmetry": 0.22, "Vzz_axis": "towards a neighbouring Se"}, "Sn3": {"isomer_shift_mm_per_s": 1.46, "quadrupole_splitting_mm_per_s": 0.61, "Vzz_1e21_V_per_m2": -6.79, "asymmetry": 0.72, "Vzz_axis": "towards a neighbouring Se"}}, "mean_isomer_shift_mm_per_s": 1.44}, "ground_state": {"method": "r²SCAN+rVV10", "program": "dft", "energy_above_hull_meV_per_atom": 33, "magnetic_order": "none"}, "notes_on_the_results": {"notes": ["By Löwdin's projections, Sn1's valence shell holds 1.23 s and 2.07 p electrons, of which the p orbital along the axis of Vzz holds 0.69 electrons, and the two across it 0.69 each on average; Sn2's valence shell holds 1.23 s and 2.06 p electrons, of which the p orbital along the axis of Vzz holds 0.69 electrons, and the two across it 0.68 each on average; Sn3's valence shell holds 1.24 s and 2.06 p electrons, of which the p orbital along the axis of Vzz holds 0.70 electrons, and the two across it 0.68 each on average. These counts move charge from anions to cations, so they compare only between sites with like neighbours, and to about 0.03 electron. In our tests an imbalance of under 0.2 electron followed the gradient poorly. In a few test crystals an s electron was worth about +3.6 mm/s of shift, and a p electron −0.4."]}, "run_times": {"this_property": ["r²SCAN+rVV10 single point with electric field gradients (48 atoms, 24 k-points): 51 s on 16 vCPUs (AMD EPYC).", "r²SCAN+rVV10 single point (48 atoms, 24 k-points): 4.4 min on 16 vCPUs (Intel Xeon).", "Together these used 83 vCPU-minutes."]}}